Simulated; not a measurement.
{"formula": "TiS2", "space_group": "P-3m1", "property": "refractive index and optical absorption", "method": {"name": "r²SCAN+rVV10 by independent particles, moved to HSE06's gap, without excitons, local fields, phonons or spin–orbit coupling", "program": "dft", "known_error": "In our tests on 54 crystals with direct gaps over 1.2 eV, it missed the refractive index measured below the gap by 3% on average, while Abbe numbers were about a quarter too high, and absorption near the edge was often only half the measured."}, "notes": ["Local fields would lower the index and the absorption most for light polarised perpendicular to its layers. In our tests on four layered semiconductors, that index less the one within the layers was 0.2 to 0.6 too high, so a large birefringence may be half the real one, and a small one many times too small or of the wrong sign."], "caution": "The crystal's structure or ground state is in some doubt; see the notes after the results.", "values": {"refractive_index_at_long_wavelengths": 3.74, "electronic_permittivity": 14.0, "refractive_index_at_589_nm": 4.4, "refractive_index_at_589_nm_by_polarisation": {"across c": 4.75, "along c": 3.62}, "birefringence_at_long_wavelengths": 0.906, "birefringence_at_589_nm": 1.127, "abbe_number": null, "onset_of_direct_absorption_at_1_per_μm_eV": 1.16, "onset_above_band_gap_eV": 0.54, "onset_of_direct_absorption_at_10_per_μm_eV": 1.25, "direct_absorption_at_589_nm_per_μm": 33, "efficiency_of_an_ideal_solar_cell_0.5_μm_thick_by_direct_absorption_percent": 13.0}, "measured": ["Measured: electronic permittivity 13.7 (in the basal plane, infrared reflectivity).", "Measured: refractive index 3.79 (at 589 nm, only one index listed).", "Measured: refractive index 3.7."], "structure": {"cell": {"a": 3.411, "c": 5.74}, "sites": [["Ti", "1a", 0, 0, 0], ["S", "2d", "1/3", "2/3", 0.2448]], "relaxed_in": "r²SCAN+rVV10", "starting_structure": "a calculated one from the Materials Project"}, "ground_state": {"method": "r²SCAN+rVV10", "program": "dft", "energy_above_hull_meV_per_atom": 0, "magnetic_order": "none"}, "notes_on_the_results": {"notes": ["Every transition is moved up by 0.55 eV, which makes the least direct gap 1.16 eV, as in HSE06. The band gap in HSE06 is 0.62 eV, and without phonons nothing is absorbed between the two.", "The transition across r²SCAN+rVV10's least direct gap, at Γ, is allowed: its Kane energy 2|p|²/m is 2.02 eV, as a mean over polarisations (3.0 across c and 0.00 along c). Several states lie at each end, and the Kane energy is summed over those at one end.", "Some polarisation reaches 1 per μm at 1.16 eV, and at 1.44 eV all of them do, a spread of 0.28 eV. By axis, it is first reached at 1.16 eV across c and 1.44 eV along c.", "Up to 8 eV, the mean ε₂, smoothed, has peaks of 19 at 2.4 eV and 12 at 5.1 eV.", "Light of 589 nm lies above the direct gap, so the index there is the real part of a complex one, which we haven't tested and which can change fast with the wavelength. The mean index doesn't rise from 656 nm to 486, where it is 4.22 and 3.51, so it has no Abbe number.", "Sunlight (AM1.5G) offers 61.6 mA/cm² above the band gap of 0.62 eV, of which a film 500 nm thick on a mirror, with no reflection at its front, absorbs 42.0 by direct transitions. With only the radiative loss of a perfect absorber with that gap, a film's efficiency would be 13.0%. With so indirect a gap a real film also absorbs with a phonon's help, as silicon does, and could be far more efficient.", "The onsets share the error of HSE06's gap. In our tests on 27 semiconductors to which it gave under 1 eV, HSE06 missed the measured gap by 0.2 eV on average.", "The remaining notes are on the crystal's structure and ground state.", "The crystal's relaxation began in space group P-3m1 with 9 atoms in the primitive cell, and ended within 0.03 Å of a smaller cell in that group.", "In r²SCAN+rVV10, a gap as narrow as this crystal's is often half the real one, or less."]}, "run_times": {"this_property": ["HSE06 single point with band energies (3 atoms, 288 k-points, bands at 3 k-points): 7 s on 16 vCPUs (AMD EPYC).", "HSE06 single point (3 atoms, 288 k-points): 12 s on 16 vCPUs (AMD EPYC).", "r²SCAN+rVV10 single point with independent-particle optics, 2 runs (3 atoms, 600 k-points): 6 s (1 k-point for the optics, 11 empty bands) and 33 s (18 empty bands) on 4 vCPUs (AMD EPYC).", "Together these used 7.7 vCPU-minutes."]}}